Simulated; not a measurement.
{"formula": "CaY2Ag2Al7", "space_group": "R-3m", "property": "optical response and colour of a metal", "method": {"name": "r²SCAN", "program": "dft", "known_error": "In our tests on 21 metals, its reflectance near 633 nm missed the measured one by 4 percentage points in the median, but by 19 to 28 in copper, TiN and AuAl₂, and in an earlier test by 38 in VN."}, "notes": ["The spectrum is that of independent particles, without local fields or spin–orbit coupling. The free electrons' damping isn't calculated, but taken as 0.1 eV. The transitions between bands are smeared by 0.1 eV, and their lifetimes, which would smooth peaks and dips, are left out.", "A reflectance is a flat surface's at normal incidence, and the colour is that of its mirror reflection in daylight. They and ε are means over polarisations. The film is free-standing and has that mean ε, and the sunlight is AM1.5G. The sphere is far smaller than the wavelength, and a value for a range is a mean over photon energy.", "The lowest plasmon is taken as the first energy at which ε₁ rises through zero with an ε₂ under 2, or under 5 if that zero is sharp. The strongest peak of energy loss can lie far higher. Over 8 eV ε₁ often grazes zero, so the plasmon can be many eV wide, and another zero could have counted. Its energy hasn't been tested against measurement."], "structure": {"cell": {"a": 5.566, "c": 26.355}, "sites": [["Ca", "3a", 0, 0, 0], ["Y", "6c", 0, 0, 0.1429], ["Ag", "6c", 0, 0, 0.3356], ["Al", "3b", 0, 0, 0.5], ["Al", "18h", 0.1628, 0.8372, 0.2498]], "relaxed_in": "r²SCAN", "starting_structure": "a calculated one from the Open Quantum Materials Database"}, "values": {"unscreened_plasma_energy_of_free_electrons_eV": 3.99, "least_unscreened_plasma_energy_over_polarisations_eV": 3.42, "polarisation_of_plasmon_and_onset": "across c", "lowest_plasmon_eV": 13.39, "interband_onset_eV": null, "reflectance_percent": {"450 nm": 58, "550 nm": 60, "633 nm": 59, "650 nm": 59}, "permittivity_at_633_nm": {"ε1": -0.23, "ε2": 28}, "interband_ε2": {"0.5 eV": 41, "0.75 eV": 31, "1 eV": 26, "1.25 eV": 26, "1.5 eV": 27, "2 eV": 27, "3 eV": 16, "5 eV": 5.6}, "plasmonic_quality_−ε1/ε2_at_633_nm": 0.01, "colour_CIELAB": {"L*": 82, "a*": -1, "b*": 2, "C*": 2}, "sunlight_absorbed_by_an_opaque_piece_percent": 41, "daylight_through_a_10_nm_film_percent": 17, "width_of_hyperbolic_range_eV": 0.0, "absorption_of_a_small_sphere_in_water_um2_per_um3": {"400 to 700 nm": 13, "700 to 1350 nm": 4.5}, "mean_interband_ε2_from_800_to_2500_nm": 29}, "ground_state": {"method": "r²SCAN", "program": "dft", "energy_above_hull_meV_per_atom": 0, "magnetic_order": "none"}, "notes_on_the_results": {"notes": ["The free electrons' plasma energy is 3.99 eV (4.3 across c and 3.4 along c). The plasmon is given for light polarised across c, where the crystal conducts best. That polarisation's ε₁ first rises through zero at 0.94 eV, but with an ε₂ of 24 that is too damped to count as a plasmon. The lowest zero that is sharp, or has little loss, is the plasmon at 13.39 eV.", "For light polarised across c, the ε₂ of the transitions between bands is already over 1 at 0.3 eV, the lowest energy that is looked at, so no onset is given. A clear window, in which it stays under 1 just above the plasmon, is looked for only where the plasmon lies under 5 eV.", "At 633 nm, by axis, ε is 1.4 + 28i across c and −3.5 + 29i along c. Depending on the polarisation, it reflects 58% across c and 62% along c, a contrast of 4 points.", "The absorption of a small sphere of it in water has no strong, clear peak between 0.5 and 5 eV, but rises to 79 μm² per μm³ by 5 eV. The sphere's plasmon needs ε₁ near −3.5 and a small ε₂.", "From 1.82 eV to 2.13 eV, ε₁ is negative for one polarisation and positive for another, and that is the widest of several such stretches. But to count as hyperbolic it has to be larger in size than ε₂ in both, and no such range is 0.05 eV wide. Within that stretch it comes nearest at 1.89 eV, where ε is 2.6 + 28i across c and −2.8 + 32i along c."]}, "run_times": {"this_property": ["r²SCAN single point with independent-particle optics (12 atoms, 256 k-points, 130 bands, k·p interpolation between the k-points): 72 s on 4 vCPUs (AMD EPYC)."]}}